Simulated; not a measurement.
{"formula": "Rb3Na(SeO3)2", "space_group": "P-3m1", "property": "spin–orbit splittings at the band edges", "method": {"name": "r²SCAN with spin–orbit coupling", "program": "dft", "known_error": "In our tests on 11 semiconductors with no atom heavier than tellurium, r²SCAN's split-off energies were typically 5% under the measured ones (in Carrier and Wei, arXiv:cond-mat/0403409), while its gaps are usually too narrow, and its spin splittings have had only one test against measurement (Sakano et al., arXiv:1205.3005)."}, "notes": ["The bands, and so the gap, were made self-consistent with spin–orbit coupling, with no atom moved.", "The crystal has an inversion, which with time reversal keeps every level twofold, so no band's spins are split.", "The remaining notes are on the crystal's structure and ground state.", "The gap in r²SCAN is typically 20 to 30% too narrow, by our tests."], "structure": {"cell": {"a": 6.049, "c": 7.323}, "sites": [["Rb", "1a", 0, 0, 0], ["Rb", "2d", "1/3", "2/3", 0.3466], ["Na", "1b", 0, 0, 0.5], ["Se", "2d", "1/3", "2/3", 0.8045], ["O", "6i", 0.1864, 0.8136, 0.7074]], "relaxed_in": "r²SCAN", "starting_structure": "a calculated one from the Alexandria database"}, "values": {"r²SCAN_gap_without_the_coupling_eV": 4.56, "r²SCAN_gap_with_the_coupling_eV": 4.56, "valence_top_at": "A", "conduction_bottom_at": "K", "valence_spin_splitting_meV": 0, "valence_spin_splitting_coefficient_α_eV_Å": 0, "conduction_spin_splitting_meV": 0, "conduction_spin_splitting_coefficient_α_eV_Å": 0}, "ground_state": {"method": "r²SCAN", "program": "dft", "energy_above_hull_meV_per_atom": 0, "magnetic_order": "none"}, "notes_on_the_results": {"notes": ["Without the coupling, neither edge is a threefold level that lies clear of the other bands, so no split-off energy is given."]}, "run_times": {"this_property": ["r²SCAN+SOC single point with band energies (12 atoms, 4×4×4 k-mesh, with a search for the band edges over many further k-points): 9 s on 16 vCPUs (AMD EPYC)."]}}